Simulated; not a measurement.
{"formula": "CuTiPSe5", "space_group": "P-1", "property": "point defect", "of": {"defect": "Mg on Cu's site", "site": ["Cu", "2i", 0.0355, 0.3471, 0.3714]}, "method": {"name": "HSE06 supercell at one k-point, with the atoms held where r²SCAN+rVV10 left them after a search in PBEsol, and corrected for its size", "program": "VASP 6.6.1, with our DFT code for the band gap and the permittivities, and pydefect 0.10.1 for the correction"}, "notes": ["Charges from +1 to −1 were calculated, in a supercell of 96 atoms whose images lie 11.4 Å apart. There, at one mean-value k-point, away from Γ, VASP relaxed eleven defect structures with PBEsol, and then, with r²SCAN+rVV10, the best at each charge that the defect held. A relaxation stops, often at its first step in the second functional, once it is predicted to gain under 4 meV more in the first or 8 meV in the second, and that gain is counted. One that runs out of steps may have up to 50 meV left. The size correction (after Kumagai and Oba) uses a static permittivity of 6.7 to 19.0 by axis, from our DFT code's perturbation theory with r²SCAN. That functional gives this crystal a direct gap of only 0.40 eV, so the permittivity is a rough one, from a coarse k-mesh that avoids the points of high symmetry. Of two sites it is on the one that is lowest at a charge of +1, by 0.27 eV in PBEsol. Its other charges were started only there, and on another site its levels may differ.", "Only the nearest neighbours are listed, so longer bonds may be left out.", "The remaining notes are on the crystal's structure and ground state.", "r²SCAN+rVV10 puts Cu's and Ag's filled d levels too high, so such a compound's gap is typically 0.6 to 1.1 eV too narrow, and can close."], "caution": "Some of these results are doubtful; see the notes after them.", "values": {"host_band_gap_eV": 0.93, "stable_charges": [1, 0], "transition_levels": [{"charges": "+1/0", "above_valence_band_eV": 0.36, "below_conduction_band_eV": 0.57}]}, "structure": {"cell": {"a": 7.29, "b": 7.202, "c": 15.276, "alpha": 78.32, "beta": 89.96, "gamma": 76.75}, "sites": [["Cu", "2i", 0.0355, 0.3471, 0.3714], ["Cu", "2i", 0.447, 0.732, 0.8628], ["Ti", "2i", 0.2256, 0.4997, 0.4998], ["Ti", "2i", 0.2727, 0.5028, 0.9999], ["P", "2i", 0.0649, 0.2148, 0.1554], ["P", "2i", 0.4636, 0.6578, 0.6478], ["Se", "2i", 0.0088, 0.4596, 0.8848], ["Se", "2i", 0.0616, 0.2289, 0.529], ["Se", "2i", 0.0925, 0.0806, 0.2943], ["Se", "2i", 0.1534, 0.8667, 0.9257], ["Se", "2i", 0.2516, 0.5549, 0.3283], ["Se", "2i", 0.275, 0.4438, 0.6717], ["Se", "2i", 0.3191, 0.1395, 0.0716], ["Se", "2i", 0.4122, 0.8996, 0.7113], ["Se", "2i", 0.4393, 0.7597, 0.4997], ["Se", "2i", 0.4754, 0.612, 0.1003]], "relaxed_in": "r²SCAN+rVV10", "starting_structure": "a guess, made by putting other elements into another crystal's structure, and relaxing or resizing it with learned potentials"}, "ground_state": {"method": "r²SCAN+rVV10", "program": "our DFT code", "energy_above_hull_meV_per_atom": 0, "magnetic_order": "none"}, "notes_on_the_results": {"notes": ["VASP then ran HSE06 on three of the defect's structures and on the perfect cell, with the atoms held. Those are the states that were stable in r²SCAN or might become so, and the hybrid hasn't tested any other charge. The valence-band top is the perfect cell's highest level, moved by r²SCAN's step from its k-point to the true top, and the gap of 0.9 eV is HSE06's by our DFT code.", "As the Fermi level rises through the gap, the defect's charge goes from +1 to 0. (+1/0) lies 0.36 eV above the valence-band top and 0.57 eV below the conduction-band bottom. No negative state was found to be stable in the gap.", "Counting from the valence-band top, the study from r²SCAN+rVV10's energies, in the same gap, has (+1/0) at 0.44 eV.", "At a charge of +1, it has 4 Se at 2.51 to 2.63 Å, where Cu had 4 Se at 2.38 to 2.42 Å, and lies 0.5 Å off the site. At a charge of 0, with one unpaired electron and 83% of the atoms' spin on two Ti, it has 4 Se at 2.52 to 2.60 Å, where Cu had 4 Se at 2.38 to 2.42 Å, and lies 0.5 Å off the site.", "At a charge of −1 the extra electrons spread widely from each of the search's usual starting structures that settled in PBEsol, whose conduction band lies too low. A DX centre isn't ruled out."], "on_the_method": {"known_error": "Twenty donors' levels were 0.13 eV from measured ones on average, but the eight deeper than 0.1 eV were 0.3 off and the worst 1.2."}}, "run_times": {"this_property": ["Our DFT code, r²SCAN single point, 2 runs (32 atoms): 12 s (16 k-points) and 31 s (60 k-points) on 16 vCPUs (AMD EPYC).", "Our DFT code, r²SCAN single point with band energies, 3 runs (32 atoms): from 21 s (24 k-points, bands at 4 k-points) to 87 s (36 k-points, bands at 134 k-points) on 16 vCPUs, summing to 2.4 min.", "Our DFT code, HSE06 single point with band energies (32 atoms, 12 k-points, bands at 2 k-points): 5.8 min on 32 vCPUs (Intel Xeon).", "Our DFT code, HSE06 single point (32 atoms, 12 k-points): 4.2 min on 32 vCPUs (Intel Xeon).", "Our DFT code, r²SCAN DFPT permittivity and Born charges with their ground state (32 atoms, 12 k-points): 32 min on 16 vCPUs (AMD EPYC).", "Our DFT code, r²SCAN DFPT Γ-point phonons with their ground state (32 atoms, 12 k-points): 2.6 min on 16 vCPUs (AMD EPYC).", "pydefect, finite-size charge corrections, 17 runs: 2 to 5 s each on 4 vCPUs, summing to 42 s.", "Its runs, timed or not, include those on the perfect crystal, and the semilocal search for the defect's structures."]}}